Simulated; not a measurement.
{"formula": "CaNiSi", "space_group": "P2_13", "property": "electric field gradients and quadrupole couplings", "method": {"name": "r²SCAN", "program": "our DFT code", "known_error": "In our tests on 74 crystals, 83 quadrupole couplings of various elements lay typically 10% from the measured ones, and within 25% four times in five, though small ones can be far off."}, "notes": ["The gradients are for atoms at rest. Vzz is the tensor's principal value of largest size. A coupling is the size of eQVzz/h, for the isotope's tabulated quadrupole moment Q (Stone, IAEA, INDC(NDS)-0833, 2021).", "The gradient at Ni is less sure than the known error says. In our repeats of gradients over 0.3 × 10²¹ V/m² that passed our other checks, our DFT code's and VASP's sizes differed by over a quarter at 17 of 48 sites of Ni and 12 of 44 of Ir, against 4% of all others."], "caution": "Some of these results are doubtful; see the notes after them.", "values": {"sites": {"Ca": {"Vzz_1e21_V_per_m2": -0.24, "asymmetry": 0.0, "Vzz_axis": "along ⟨111⟩ (along its bonds to Ni and Si)", "isotope": "43Ca", "quadrupole_coupling_size_MHz": 0.232, "highest_NQR_line_MHz": 0.05}, "Ni": {"Vzz_1e21_V_per_m2": 0.4, "asymmetry": 0.0, "isotope": "61Ni", "quadrupole_coupling_size_MHz": 1.56, "highest_NQR_line_MHz": 0.779}, "Si": {"Vzz_1e21_V_per_m2": 4.54, "asymmetry": 0.0}}}, "structure": {"cell": {"a": 6.099}, "sites": [["Ca", "4a", 0.114, 0.114, 0.114], ["Ni", "4a", 0.8371, 0.8371, 0.8371], ["Si", "4a", 0.4093, 0.4093, 0.4093]], "relaxed_in": "r²SCAN", "starting_structure": "a calculated one from the Alexandria database"}, "ground_state": {"method": "r²SCAN", "program": "our DFT code", "energy_above_hull_meV_per_atom": 13, "magnetic_order": "none"}, "notes_on_the_results": {"notes": ["Among the atoms of Ca, Vzz lies along 4 different directions.", "At Ni and Si, a coarser mesh of k-points may change the gradient by up to a quarter, or by 0.04 × 10²¹ V/m² where it is small.", "The remaining notes are on the crystal's structure and ground state.", "The crystal lies 13 meV per atom above another structure of this formula, one built by analogy with a form of CaPdSi, in space group P2_1/c."]}, "run_times": {"this_property": ["Our DFT code, r²SCAN single point with electric field gradients, 2 runs (12 atoms): 43 s (432 k-points) and 66 s (864 k-points) on 4 vCPUs (Intel Xeon)."]}}